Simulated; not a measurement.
{"property": "binding of a point defect to a dislocation", "host": "BN", "host_structure": "zinc-blende", "dislocation": "perfect screw dislocation", "burgers_vector": "1/2⟨110⟩, 2.55 Å long", "line": "⟨110⟩", "form": "another bonding, which relaxed from the start 'shuffle set, in the middle of a six-membered ring' (rings as seen along the line)", "defect": "N in place of B", "series": ["Substitutes for B, and its vacancy, at the perfect screw dislocation (glide set) in c-BN, by defect", "N in place of B at the dislocations of c-BN, by dislocation"], "definition": "The defect's energy in the perfect crystal less that at its best place found at the core, each over the same cell without it, so that a positive value means attraction. The defect is defined by the atoms added and removed, and may take any shape. The main value has the Fermi level at the middle of each method's own gap, and on each side the charge that HSE06 makes stable there, among those found. The cores' own bands keep their filling.", "cell": "A periodic cell of 576 atoms, 10.2 Å long along the line, has two straight dislocations of opposite sign. Each lies 13 Å from the nearest other, and the cell was strained to cancel its mean stress, except along the line. They were begun undissociated, and the cell is too small for widely split partials. One dislocation takes the defect.", "method": "Plane-wave PAW DFT in our DFT code, at 0 K, with no vibrations or spin–orbit coupling. Every run has a cutoff of 330 eV (the middle of its fade, and below the program's default for many elements) and Gaussian smearing of 0.01 eV. r²SCAN relaxed the structures, at its own lattice. The values in HSE06 and a dielectric-dependent r²SCAN hybrid (22.4% exact exchange, which is 1/ε∞ in r²SCAN) are single points on those. Each supercell's energy follows our DFT code's search for lower electronic states, magnetic ones included. The reference is a perfect supercell of 576 atoms with the same length along the line. Forces are under 0.02 eV/Å, at the k-point (¼, ¼, ¼). Charged cells have Kumagai and Oba's correction, with r²SCAN's static permittivity (a mean of 6.9), and the two cells are aligned by the potential at the atoms farthest from the cores. A charge counts only where our own test finds its carriers bound to the defect, and not spread through the cell or along a core. A carrier that only a hybrid's own relaxation would trap is missed.", "search": "At the core the learned potential PET-MAD made 53 relaxations, from unlike sites and from random leaps. At each charge of the main search another learned potential relaxed 31 starts. DFT relaxed 12 structures: the lowest of those and some sites picked for their strain or bonding, and at other charges its own lowest and some with a bond opened. The perfect crystal was searched likewise, with 20 in DFT.", "known_errors": "This kind of calculation missed its small check against measurements. In Si, r²SCAN binds neutral O 44% and neutral B 90% more strongly than measured, and neutral Au 53% more weakly, though measurements average over sites. A weaker check of sites, mostly against images of nitride alloys, passed with 9 of 10: in eight cases in GaN, AlN and diamond (four from one experiment) r²SCAN puts the solute on the observed side of the core, as its size alone would, and in GaN it picks the dislocation that gathers more Al, but not the one that gathers more Mg. Binding energies in other hosts, and the charge levels, are unchecked. In 15 repeats, a cell with 1.8 times the atoms changed r²SCAN's binding by 0.025 eV (3%) on average, and by up to 0.08 eV (20%) for a charged dopant in GaAs. In 5, a longer line changed it by 0.016 eV (1%) on average. In 29 random cases, two searches from different seeds, one twice as wide and neither with exchanges of atoms, gave main values within 0.05 eV in 25. For a vacancy and an interstitial in SiC they differed by 0.6 and 0.7 eV (19 and 66%). In 6 cases the energy at some charge differed by over 0.1 eV, so the other charges and the levels are less sure. On 67 bindings in 14 semiconductors, r²SCAN in VASP differed by 0.024 eV (2%) on average, and at most by 0.18 eV (43%), for Cu in InP. That leaves out five in which VASP ended in another spin state, and those in which it gave no value. In 58 tests of r²SCAN, PBEsol and RPBE on small cells, these settings gave forces within 0.5% of those at 600 eV with the default cores.", "charge": {"at_the_core": -1, "in_the_perfect_crystal": 0}, "binding_energy_eV": {"r²SCAN": 4.72, "HSE06": 4.39, "dielectric-dependent r²SCAN hybrid": 4.6}, "agreement": "All find attraction. They span 0.33 eV, or 7% of their mean size.", "by_charge": {"+2": {"r²SCAN at the core": "leaves holes in a band", "r²SCAN in the perfect crystal": "4 N at 1.52 Å, 0.0 μB"}, "+1": {"r²SCAN at the core": "3 N at 1.32–1.46 Å, 1.0 μB", "r²SCAN in the perfect crystal": "3 N at 1.46–1.47 Å, 1.0 μB", "binding_eV": {"r²SCAN": 3.19, "HSE06": 3.28}}, "0": {"r²SCAN at the core": "2 N at 1.28–1.45 Å, 0.0 μB", "r²SCAN in the perfect crystal": "3 N at 1.44 Å, 0.0 μB", "binding_eV": {"r²SCAN": 4.49, "HSE06": 4.21}}, "−1": {"r²SCAN at the core": "2 N + 1 B at 1.33–1.56 Å, 1.0 μB", "r²SCAN in the perfect crystal": "2 N at 1.46 Å, 1.0 μB", "binding_eV": {"r²SCAN": 6.17, "HSE06": 6.28}}, "−2": {"r²SCAN at the core": "2 N + 1 B at 1.38–1.46 Å, 0.0 μB", "r²SCAN in the perfect crystal": "2 N at 1.53 Å, 0.0 μB", "binding_eV": {"r²SCAN": 7.39, "HSE06": 7.64}}}, "charge_levels": {"about": "Transitions between the charges that count, in eV above the perfect crystal's valence edge, so with no shallow, hydrogen-like ones. HSE06 has only the charges that r²SCAN makes stable, or nearly so, in or near its gap, at the core or in the crystal. The core's are given only within the window in which the clean core stays neutral, as judged by the clean array's bands and by opening or forming a bond to trap two carriers, with like trials of one.", "r²SCAN": {"crystal's_gap": 5.0, "in_the_perfect_crystal": {"+2/+1": 0.82, "+1/0": 2.37, "0/−1": 3.95, "−1/−2": 4.74}, "window": [1.66, 3.68], "at_the_core": {"0/−1": 2.27, "−1/−2": 3.52}, "binding_eV_with_the_Fermi_level_at_the_window's_ends": [3.79, 6.06]}, "HSE06": {"crystal's_gap": 5.79, "in_the_perfect_crystal": {"+2/+1": 1.44, "+1/0": 2.81, "0/−1": 4.79, "−1/−2": 5.42}, "window": [1.71, 4.51], "at_the_core": {"+1/0": 1.88, "0/−1": 2.71, "−1/−2": 4.07}, "binding_eV_with_the_Fermi_level_at_the_window's_ends": [3.28, 6.45]}}, "by_place": {"about": "r²SCAN's binding at each unlike place that it relaxed, with the charge 0 there and in the perfect crystal.", "columns": ["x from the core's middle (Å)", "y", "the clean site's volume (% over the crystal's)", "nearest atoms", "binding (eV)"], "rows": [[-0.6, 0.2, 11.2, "2 N at 1.28–1.45 Å", 4.49], [-2.8, 0.5, -1.1, "3 N at 1.44–1.48 Å", 2.32], [6.8, -5.9, 0.3, "3 N at 1.44 Å", 0.09, "between the dislocations"]]}, "structures_in_r²SCAN": {"about": "Of the main states. Atoms are given in Å from the guest, with z along the line, and at the core y normal to {111}. The crystal's nearest neighbours are 1.56 Å apart. A Löwdin charge depends on its basis, and suits only a comparison of the two places.", "clean_core": {"period_ang": 2.55, "in_5.11_ang_of_line": {"rings_of_3_4_5_or_7_atoms": {}, "atoms_without_their_four_usual_neighbours": {"B bonded to 3 N": 2, "N bonded to 3 B": 2}}, "shortest_and_longest_bonds_ang": {"B–N": [1.35, 1.72]}, "least_and_greatest_bond_angle_deg": [99, 122]}, "at_the_core": {"ang_from_the_core's_middle": 0.6, "clean_site's_Voronoi_volume_percent_over_the_crystal's": 11.2, "clean_site's_neighbours": {"N": 3}, "electron's_potential_energy_at_the_clean_site_over_the_far_atoms'_eV": 0.19, "nearest_atoms": "2 N + 1 B at 1.33–1.56 Å", "ang_off_its_site": 0.78, "host_atoms_that_moved_over_0.3_bonds": 0, "Lowdin_charge_e": 0.08, "moment_added_to_the_cell_muB": 1.0, "guest's_Hirshfeld_moment_muB": 0.39, "charge_correction_eV": 0.16, "atoms": ["N 0.00 0.00 0.00", "N 1.06 -0.46 -0.66", "N -1.33 -0.34 -0.38", "B 0.08 0.34 1.52", "N 0.13 2.00 -1.00", "B -2.12 0.26 0.80", "B -1.25 -1.90 -0.13", "N 1.18 -0.43 1.94", "B 1.05 -1.93 -0.94", "N 0.14 1.87 1.57", "B 2.44 0.17 -0.39", "B -0.58 2.39 0.32", "N -1.32 -0.24 2.09", "B -2.03 0.31 -1.77", "B 1.10 -1.87 1.65", "N -0.45 -2.40 -1.25", "N -0.44 -2.38 1.29"]}, "in_the_perfect_crystal": {"nearest_atoms": "3 N at 1.44 Å", "ang_off_its_site": 0.45, "host_atoms_that_moved_over_0.3_bonds": 0, "Lowdin_charge_e": 0.05, "moment_added_to_the_cell_muB": 0.0, "relaxation_volume_from_the_cell's_pressure_ang3": 2.0, "atoms": ["N 0.00 0.00 0.00", "N 0.89 -0.63 -0.94", "N 0.17 1.40 0.29", "N -1.26 -0.63 0.29", "N 1.07 -0.75 1.83", "B 0.20 -0.14 -2.24", "B -0.55 1.97 -0.96", "B -2.04 -0.14 -0.96", "B -1.97 -0.14 1.65", "B -0.53 1.90 1.65", "B -1.23 -2.24 0.37", "B 1.70 1.90 0.37", "B 0.94 -2.24 -0.87", "B 2.43 -0.14 -0.87", "N -2.02 1.43 -0.94", "N 0.21 1.43 -2.22", "N -1.28 -0.67 -2.22"]}}, "run_times": ["r²SCAN relaxation of the host alone in the dipole's cell, with a search for lower electronic states, in our DFT code (576 atoms): 15 s on one H100.", "a search of a defect's sites and shapes, with the learned potential PET-MAD, 2 runs (576 atoms): 331 to 440 s each on 16 vCPUs (AMD EPYC).", "r²SCAN relaxation of the defect in the dipole's cell, with a search for lower electronic states, in our DFT code, 12 runs (576 atoms): 17 to 72 s each on one H100.", "relaxations with a learned potential, and not DFT, 10 runs (576 atoms): 7 to 17 s each on one shared H100.", "r²SCAN relaxation of the host after the guest has left, in the dipole's cell, with a search for lower electronic states, in our DFT code, 5 runs (576 atoms): 15 to 23 s each on one H100.", "HSE06 single point of the defect in the dipole's cell, with a search for lower electronic states, in our DFT code, 4 runs (576 atoms): 23 to 28 s each on one H100.", "HSE06 single point of the host alone in the dipole's cell, with a search for lower electronic states, in our DFT code (576 atoms): 22 s on one H100.", "r²SCAN relaxation of carriers that the clean core traps, in the dipole's cell, with a search for lower electronic states, in our DFT code, 8 runs (576 atoms): 23 to 86 s each on one H100.", "HSE06 single point of carriers that the clean core traps, in the dipole's cell, with a search for lower electronic states, in our DFT code (576 atoms): 24 s on one H100.", "dielectric-dependent r²SCAN hybrid single point of the defect in the dipole's cell, with a search for lower electronic states, in our DFT code (576 atoms): 36 s on one H100.", "dielectric-dependent r²SCAN hybrid single point of the host alone in the dipole's cell, with a search for lower electronic states, in our DFT code (576 atoms): 36 s on one H100.", "r²SCAN relaxation of the host alone in the perfect supercell, with a search for lower electronic states, in our DFT code (576 atoms): 13 s on one H100.", "r²SCAN relaxation of the defect in the perfect supercell, with a search for lower electronic states, in our DFT code, 19 runs (576 atoms): 15 to 39 s each on one H100.", "r²SCAN relaxation of the defect in the perfect supercell, with a search for lower electronic states, in our DFT code (576 atoms): 597 s on 8 vCPUs (AMD EPYC 9755).", "HSE06 single point of the defect in the perfect supercell, with a search for lower electronic states, in our DFT code, 5 runs (576 atoms): 25 to 33 s each on one H100.", "HSE06 single point of the host alone in the perfect supercell, with a search for lower electronic states, in our DFT code (576 atoms): 31 s on one H100.", "dielectric-dependent r²SCAN hybrid single point of the defect in the perfect supercell, with a search for lower electronic states, in our DFT code (576 atoms): 28 s on one H100.", "dielectric-dependent r²SCAN hybrid single point of the host alone in the perfect supercell, with a search for lower electronic states, in our DFT code (576 atoms): 41 s on one H100."]}